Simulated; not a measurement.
{"material": "amorphous SiO₂/largely crystalline HfO₂ with an oxide layer of 50% Nb and 50% Sc", "family": "dipole layers between amorphous silica and largely crystalline hafnia", "design": {"dopant": "Sc", "codopant": "Nb", "share": 50}, "added_cations_1e14_per_cm2": {"Nb": 3.63, "Sc": 3.63}, "method": "Learned potentials made this structure. NEP89 quenched the two films, and PET-MAD relaxed them, and then, with every mass set to 25 u, melted the middle of the stack at 5000 K, held it at 3200 K for 4.5 ps, cooled it to 1400 K in 9 ps and then to 100 K, and relaxed it. r²SCAN at 500 eV (PAW, Γ point, dipole correction) then relaxed it for up to 12 steps, towards 0.12 eV/Å. Atoms tagged 0 stayed where the potentials put them, and those tagged 2 moved as one body. The undoped stacks' and crystalline oxides' values were calculated beforehand in the DFT code, with the same PAW files. A threshold shift is the vacuum step of a blank, which is the same stack with a layer of HfO₂, less this stack's.", "check_against_measurements": "This method missed its check: for six elements, differences between mean shifts were 0.32 V off, where 0.25 was allowed and predicting no change gives 0.44. That supports a large change's direction, and not its size. The other quantities are unchecked. No measured shift was compared for Nb. Measured with Sc alone, in other stacks: −0.05 V for a whole film of its oxide, with fixed charge taken out (Adachi et al., ECS Transactions 11(4), 157, 2007).", "limits": "There is no silicon channel, gate metal or fixed charge, and the layer was put at the interface by hand. The potentials have no explicit long-range electrostatics. PET-MAD's energies favour large dipoles more than r²SCAN's do, so it probably exaggerates differences between layers. The slab's free faces can set its gap. The melt's height is fixed by an assumed volume for each oxide, which the added thickness mostly repeats.", "note": "This is one small glass. Its step scatters from glass to glass by 0.6 to 1.2 V, depending on the layer, so only the mean of many is a prediction. A state's shares are as the DFT code divides it among the atoms, and another division would give other shares.", "zero_of_the_shifts": "The blank only adds HfO₂ to HfO₂, which should shift nothing, yet its vacuum step lies 0.26 ± 0.05 V from that of the stack with no layer, for an unknown cause. So the zero of these shifts is unsure by about that much, and those from the blank were mostly more negative than the measured ones. This layer's mean shift is negative from the blank and positive from the stack with no layer, so the calculation doesn't show which way it moves a threshold.", "threshold_shift_of_all_cells_V": {"mean": -0.1, "standard_error": 0.065, "cells": 128, "mean_from_the_stack_with_no_layer": 0.164}, "r2SCAN": {"vacuum_step_hafnia_less_silica_eV": -1.353, "slab_gap_eV": 4.014, "highest_filled_state_shares": {"Si": 0.0, "O": 0.94, "Hf": 0.03, "Sc": 0.01, "Nb": 0.02}, "lowest_empty_state_shares": {"Si": 0.01, "O": 0.36, "Hf": 0.06, "Sc": 0.07, "Nb": 0.49}, "threshold_shift_V": -0.622, "largest_force_left_eV_per_angstrom": 0.082, "dopants": {"Nb": {"effective_coordination_number": 4.84, "oxygen_bond_angstrom": 1.942, "share_of_its_oxygens_on_Si": 0.2, "share_of_its_oxygens_on_Hf": 0.5}, "Sc": {"effective_coordination_number": 5.49, "oxygen_bond_angstrom": 2.09, "share_of_its_oxygens_on_Si": 0.3, "share_of_its_oxygens_on_Hf": 0.4}}, "Si_O_Si_bridges": 44, "oxygens_on_one_Si": 8, "O_O_bonds": 0}, "structure_from_the_learned_potentials": {"cell_angstrom": [10.5, 10.5, 29.0], "elements": "Si Si O O O Si O Si Si O O Si O O Si O O O O O O Si O O Si Si Si Si O O O Si O O O O Si O Si O O O O O Si O O O Si O O Si O Si O O Si O O O Si O Si O O O O O Si O Si O O O O Hf O Hf O Hf O O Hf O Hf Hf O O Hf O O O Hf O Hf O Hf O O O Hf O Hf O Hf Hf O Hf O O O O O O O O O O O O Hf O O O O Hf Hf O O Hf O O O Hf Hf Hf O Hf O O Hf O O O Sc O Nb O O Nb O O Sc O O Nb O O O O O Sc O O O Sc O Nb", "tags": "011011000100011110110110101111011001110111111100100100111010000011000100212111112222122221121212211111221112212111212121221212121222212221112211111111111111111111111111", "positions_angstrom": [[5.265, 9.789, 6.166], [7.509, 5.82, 9.183], [5.595, 4.825, 15.443], [4.364, 3.748, 6.571], [8.63, 5.44, 10.314], [1.236, 4.332, 12.831], [2.082, 4.79, 7.222], [4.171, 7.804, 8.18], [0.012, 1.104, 6.893], [3.236, 9.665, 11.895], [4.382, 6.175, 7.899], [0.307, 8.926, 5.902], [2.952, 1.602, 7.376], [10.451, 0.9, 14.29], [9.45, 8.338, 11.339], [8.971, 1.547, 12.386], [7.968, 3.769, 12.669], [5.263, 8.869, 7.544], [9.235, 2.922, 10.328], [9.825, 9.725, 12.067], [6.665, 4.502, 8.692], [3.818, 8.273, 11.332], [1.787, 2.93, 9.117], [0.81, 10.486, 6.005], [2.645, 8.194, 15.167], [8.231, 9.89, 6.138], [1.439, 7.181, 12.765], [6.585, 7.223, 11.486], [2.743, 3.987, 12.412], [1.234, 0.981, 11.983], [0.596, 0.721, 8.391], [8.165, 2.648, 11.494], [0.548, 3.31, 13.867], [3.448, 6.298, 5.53], [4.139, 8.991, 5.24], [7.983, 7.911, 11.908], [2.736, 0.632, 11.474], [6.79, 2.457, 10.676], [2.056, 1.378, 8.709], [2.809, 7.138, 11.871], [9.364, 8.337, 9.72], [1.592, 8.293, 13.925], [6.562, 6.959, 9.874], [5.241, 3.577, 13.149], [9.876, 4.391, 10.22], [3.824, 1.708, 11.958], [1.498, 8.148, 5.111], [10.365, 4.466, 8.698], [10.31, 0.615, 12.708], [6.758, 9.815, 5.48], [2.825, 8.132, 7.321], [5.886, 3.357, 9.637], [8.307, 6.558, 7.991], [2.994, 7.885, 5.714], [3.95, 8.134, 9.735], [2.785, 0.559, 9.854], [4.132, 3.306, 12.015], [8.932, 0.849, 6.53], [0.165, 7.376, 11.791], [9.318, 9.075, 5.212], [3.603, 5.219, 6.791], [0.397, 2.699, 6.783], [4.455, 2.186, 7.178], [5.073, 0.924, 6.341], [4.661, 3.882, 10.568], [0.413, 4.543, 11.429], [5.297, 2.321, 8.577], [10.45, 8.149, 7.32], [1.056, 3.74, 7.891], [5.334, 8.176, 11.98], [9.045, 8.014, 8.149], [8.076, 9.159, 7.572], [2.088, 5.568, 23.83], [8.889, 10.397, 16.683], [9.083, 5.568, 23.826], [9.04, 8.804, 18.037], [9.048, 4.678, 20.189], [3.869, 5.768, 19.791], [8.612, 7.459, 16.484], [7.437, 0.719, 19.777], [9.077, 2.758, 23.886], [2.082, 0.317, 23.836], [0.334, 1.609, 23.464], [0.338, 0.356, 21.88], [9.341, 3.222, 18.188], [9.09, 9.447, 22.366], [9.088, 0.319, 23.837], [0.334, 3.082, 22.077], [3.836, 6.857, 23.462], [5.498, 9.671, 20.279], [5.542, 6.901, 20.126], [5.585, 8.007, 23.889], [7.211, 5.637, 19.652], [5.581, 0.317, 23.822], [1.922, 8.334, 18.527], [7.343, 0.35, 21.88], [2.086, 4.195, 22.358], [7.463, 2.218, 18.056], [3.864, 7.16, 18.247], [2.071, 1.717, 20.035], [5.454, 3.031, 18.231], [6.813, 6.76, 14.379], [9.081, 4.193, 22.36], [7.321, 5.604, 21.88], [0.414, 5.742, 19.791], [3.825, 0.527, 19.777], [2.049, 3.27, 16.303], [5.578, 4.197, 22.362], [2.088, 2.76, 23.887], [2.121, 6.886, 19.978], [2.086, 8.01, 23.888], [2.114, 0.589, 16.084], [0.429, 9.74, 18.251], [5.605, 1.692, 19.793], [7.34, 8.328, 22.077], [7.06, 9.928, 18.264], [5.581, 5.565, 23.84], [9.048, 9.772, 20.1], [3.823, 0.348, 21.875], [9.222, 1.841, 19.802], [5.586, 9.439, 22.359], [5.578, 2.758, 23.887], [5.897, 7.392, 16.693], [3.836, 8.324, 22.069], [2.149, 9.667, 20.182], [3.83, 1.608, 23.456], [2.127, 3.157, 18.526], [3.832, 3.072, 22.061], [5.59, 4.327, 20.178], [7.335, 6.857, 23.464], [0.338, 8.328, 22.067], [0.34, 5.605, 21.875], [7.328, 3.078, 22.067], [0.376, 0.573, 19.729], [0.338, 6.861, 23.458], [2.087, 9.446, 22.36], [3.84, 5.601, 21.878], [5.648, 8.341, 18.7], [6.107, 9.988, 15.663], [3.74, 4.451, 18.132], [7.331, 1.611, 23.458], [9.09, 8.007, 23.889], [2.156, 4.404, 20.235], [6.122, 5.152, 17.87], [4.089, 0.38, 16.444], [7.576, 1.699, 14.749], [6.535, 4.871, 13.766], [1.886, 8.031, 16.559], [3.958, 9.72, 18.147], [7.476, 6.025, 16.387], [10.478, 7.361, 18.732], [3.7, 1.86, 18.163], [9.045, 2.949, 14.286], [0.562, 1.873, 17.967], [1.261, 5.783, 13.535], [0.924, 1.932, 15.832], [3.744, 6.956, 15.022], [8.126, 4.713, 15.014], [5.522, 1.843, 16.573], [7.607, 7.472, 18.918], [3.746, 9.396, 15.044], [4.374, 5.865, 16.642], [8.462, 5.022, 17.748], [0.52, 4.445, 18.301], [6.26, 5.781, 12.104], [5.505, 8.227, 14.862], [9.604, 2.765, 16.23], [7.293, 0.802, 16.28]]}, "structure_after_r2SCAN": {"cell_angstrom": [10.5, 10.5, 29.0], "elements": "Si Si O O O Si O Si Si O O Si O O Si O O O O O O Si O O Si Si Si Si O O O Si O O O O Si O Si O O O O O Si O O O Si O O Si O Si O O Si O O O Si O Si O O O O O Si O Si O O O O Hf O Hf O Hf O O Hf O Hf Hf O O Hf O O O Hf O Hf O Hf O O O Hf O Hf O Hf Hf O Hf O O O O O O O O O O O O Hf O O O O Hf Hf O O Hf O O O Hf Hf Hf O Hf O O Hf O O O Sc O Nb O O Nb O O Sc O O Nb O O O O O Sc O O O Sc O Nb", "tags": "011011000100011110110110101111011001110111111100100100111010000011000100212111112222122221121212211111221112212111212121221212121222212221112211111111111111111111111111", "positions_angstrom": [[5.265, 9.789, 6.166], [7.514, 5.811, 9.176], [5.64, 4.661, 15.402], [4.364, 3.748, 6.571], [8.625, 5.409, 10.311], [1.192, 4.168, 12.814], [2.082, 4.79, 7.222], [4.171, 7.804, 8.18], [0.012, 1.104, 6.893], [3.22, 9.564, 11.875], [4.382, 6.175, 7.899], [0.307, 8.926, 5.902], [2.952, 1.602, 7.376], [10.413, 0.71, 14.226], [9.417, 8.213, 11.335], [9.0, 1.406, 12.265], [7.998, 3.604, 12.644], [5.263, 8.869, 7.544], [9.202, 2.87, 10.243], [9.873, 9.58, 12.038], [6.665, 4.502, 8.692], [3.776, 8.156, 11.332], [1.788, 2.927, 9.117], [0.81, 10.486, 6.005], [2.612, 7.922, 15.128], [8.231, 9.89, 6.138], [1.383, 7.012, 12.727], [6.562, 7.112, 11.482], [2.705, 3.831, 12.398], [1.253, 0.884, 11.941], [0.596, 0.721, 8.391], [8.174, 2.534, 11.426], [0.496, 3.13, 13.821], [3.448, 6.298, 5.53], [4.139, 8.991, 5.24], [7.934, 7.855, 11.904], [2.759, 0.538, 11.438], [6.776, 2.406, 10.644], [2.056, 1.378, 8.709], [2.734, 7.018, 11.799], [9.355, 8.293, 9.721], [1.563, 8.113, 13.893], [6.549, 6.937, 9.862], [5.229, 3.476, 13.118], [9.851, 4.339, 10.203], [3.857, 1.598, 11.935], [1.498, 8.148, 5.111], [10.365, 4.466, 8.698], [10.329, 0.486, 12.632], [6.758, 9.815, 5.48], [2.825, 8.132, 7.321], [5.886, 3.351, 9.636], [8.307, 6.558, 7.991], [2.994, 7.885, 5.714], [3.953, 8.104, 9.736], [2.798, 0.523, 9.82], [4.116, 3.205, 11.992], [8.932, 0.849, 6.53], [0.086, 7.198, 11.782], [9.318, 9.075, 5.212], [3.603, 5.219, 6.791], [0.397, 2.699, 6.783], [4.455, 2.186, 7.178], [5.073, 0.924, 6.341], [4.64, 3.833, 10.567], [0.387, 4.413, 11.41], [5.297, 2.321, 8.577], [10.45, 8.149, 7.32], [1.056, 3.74, 7.891], [5.268, 7.982, 12.021], [9.045, 8.014, 8.149], [8.076, 9.159, 7.572], [2.047, 5.174, 23.779], [8.853, 10.076, 16.637], [9.042, 5.174, 23.775], [8.994, 8.455, 17.974], [9.006, 4.291, 20.141], [3.822, 5.406, 19.741], [8.581, 7.136, 16.432], [7.398, 0.343, 19.735], [9.036, 2.364, 23.835], [2.041, -0.077, 23.785], [0.294, 1.215, 23.413], [0.298, -0.038, 21.829], [9.289, 2.865, 18.164], [9.049, 9.053, 22.315], [9.047, -0.075, 23.787], [0.293, 2.688, 22.027], [3.795, 6.464, 23.411], [5.459, 9.298, 20.234], [5.497, 6.532, 20.075], [5.544, 7.614, 23.838], [7.159, 5.274, 19.609], [5.54, -0.077, 23.771], [1.856, 7.957, 18.49], [7.302, -0.044, 21.829], [2.045, 3.801, 22.308], [7.414, 1.867, 18.029], [3.806, 6.816, 18.214], [2.035, 1.335, 19.984], [5.414, 2.68, 18.202], [6.825, 6.554, 14.323], [9.04, 3.799, 22.309], [7.28, 5.21, 21.829], [0.36, 5.369, 19.741], [3.797, 0.155, 19.726], [2.002, 2.949, 16.268], [5.538, 3.804, 22.312], [2.047, 2.366, 23.836], [2.066, 6.501, 19.931], [2.045, 7.616, 23.837], [2.062, 0.271, 16.063], [0.384, 9.38, 18.202], [5.566, 1.316, 19.745], [7.299, 7.934, 22.026], [7.038, 9.559, 18.222], [5.54, 5.172, 23.79], [9.008, 9.388, 20.054], [3.782, -0.046, 21.824], [9.181, 1.458, 19.764], [5.545, 9.045, 22.308], [5.537, 2.364, 23.836], [5.838, 7.087, 16.658], [3.796, 7.93, 22.018], [2.119, 9.28, 20.122], [3.79, 1.214, 23.405], [2.09, 2.794, 18.487], [3.792, 2.678, 22.01], [5.552, 3.95, 20.124], [7.294, 6.463, 23.413], [0.298, 7.934, 22.016], [0.299, 5.211, 21.824], [7.287, 2.684, 22.016], [0.336, 0.202, 19.684], [0.297, 6.468, 23.407], [2.046, 9.052, 22.31], [3.799, 5.207, 21.827], [5.604, 7.984, 18.649], [6.094, 9.7, 15.642], [3.692, 4.107, 18.073], [7.29, 1.217, 23.407], [9.05, 7.614, 23.839], [2.115, 4.024, 20.187], [6.059, 4.828, 17.836], [4.063, 0.105, 16.399], [7.569, 1.366, 14.649], [6.576, 4.717, 13.702], [1.855, 7.715, 16.515], [3.971, 9.395, 18.083], [7.431, 5.702, 16.395], [10.428, 6.991, 18.686], [3.672, 1.511, 18.118], [9.022, 2.689, 14.249], [0.511, 1.518, 17.932], [1.228, 5.621, 13.513], [0.874, 1.611, 15.823], [3.707, 6.684, 14.962], [8.111, 4.454, 14.997], [5.501, 1.573, 16.497], [7.557, 7.094, 18.844], [3.721, 9.116, 15.034], [4.316, 5.562, 16.586], [8.4, 4.667, 17.739], [0.475, 4.074, 18.261], [6.341, 5.619, 12.019], [5.477, 7.965, 14.84], [9.529, 2.433, 16.206], [7.288, 0.525, 16.214]]}, "run_times": ["melt and quench of 2 cells with the learned potential PET-MAD, 64 runs (168 atoms): 2,104 to 5,550 s each on 4 vCPUs (AMD EPYC, Intel Xeon).", "r²SCAN relaxation, 128 runs (168 atoms): 101 to 1,248 s each on 16 vCPUs (AMD EPYC, Intel Xeon).", "HSE06 single point, 4 runs (168 atoms): 422 to 907 s each on 16 vCPUs (AMD EPYC, Intel Xeon)."]}